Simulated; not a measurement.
{"formula": "Sr2Zn3(PO4)2(TeO3)2", "space_group": "P2_1/c", "property": "dielectric response", "method": {"name": "r²SCAN perturbation theory, at 0 K", "program": "dft", "known_error": "In our tests against measurements, in r²SCAN, electronic permittivities of main-group and closed-shell compounds were typically 4% too high (65 crystals)."}, "notes": ["The indices and the reflectance, at normal incidence, hold well below the gap and above the vibrations, and the polarisability is by Clausius and Mossotti's relation. A single permittivity is a mean over directions, and the single index and the reflectance follow from the mean electronic permittivity. The principal indices are listed lowest first, and the birefringence is their spread.", "Tensors have x along a and y in the plane of a and b, and a Born tensor is that of the atom at its site's listed position, with a row for each direction of the field. An element's sites are numbered in the structure's order.", "The listed frequencies are harmonic, at Γ and transverse, with each degenerate set given once, and a negative one is imaginary. Stability away from Γ wasn't calculated.", "The values leave out spin–orbit coupling.", "The remaining notes are on the crystal's structure and ground state.", "The gap in r²SCAN is typically 20 to 30% too narrow, by our tests."], "caution": "Some of these results are doubtful; see the notes after them.", "structure": {"cell": {"a": 5.232, "b": 7.83, "c": 15.321, "beta": 90.85}, "sites": [["Sr", "4e", 0.4998, 0.0487, 0.7984], ["Zn", "2a", 0, 0, 0], ["Zn", "4e", 0.0111, 0.1128, 0.3827], ["P", "4e", 0.0476, 0.2389, 0.1932], ["Te", "4e", 0.4901, 0.2284, 0.5087], ["O", "4e", 0.1147, 0.1097, 0.1216], ["O", "4e", 0.1596, 0.0842, 0.67], ["O", "4e", 0.2035, 0.1844, 0.2767], ["O", "4e", 0.2381, 0.7426, 0.2888], ["O", "4e", 0.2482, 0.7357, 0.5735], ["O", "4e", 0.2921, 0.0486, 0.4595], ["O", "4e", 0.2937, 0.1031, 0.9467]], "relaxed_in": "r²SCAN", "starting_structure": "a measured one from the Crystallography Open Database"}, "values": {"static_permittivity": null, "electronic_permittivity": 3.33, "ionic_permittivity": null, "refractive_index": 1.82, "principal_refractive_indices": [1.758, 1.841, 1.871], "birefringence": 0.114, "reflectance_below_the_gap": 0.085, "electronic_polarisability_Å3_per_formula_unit": 32.7, "static_permittivity_tensor": null, "electronic_permittivity_tensor": [[3.38, 0, -0.05], [0, 3.5, 0], [-0.05, 0, 3.1]], "born_charges_e": [{"site": "Sr", "mean": 2.55, "tensor": [[2.5, -0.08, 0.01], [-0.17, 2.52, 0.01], [0.05, -0.14, 2.62]]}, {"site": "Zn1", "mean": 2.43, "tensor": [[2.67, 0.13, 0.08], [0.51, 2.46, -0.15], [0.21, 0.2, 2.15]]}, {"site": "Zn2", "mean": 2.25, "tensor": [[2.45, -0.23, 0.07], [0.22, 1.96, 0.15], [-0.11, 0.18, 2.34]]}, {"site": "P", "mean": 3.45, "tensor": [[3.39, -0.17, -0.23], [0.06, 3.34, -0.11], [-0.06, 0.12, 3.62]]}, {"site": "Te", "mean": 3.55, "tensor": [[3.52, -0.34, -0.35], [-0.45, 4.64, -0.47], [-0.31, -0.34, 2.48]]}, {"site": "O1", "mean": -1.92, "tensor": [[-1.63, 0.15, 0.3], [0.01, -1.78, -0.48], [0.28, -0.63, -2.34]]}, {"site": "O2", "mean": -1.8, "tensor": [[-1.44, 0.15, 0], [0.18, -2.42, -0.35], [0.03, -0.33, -1.54]]}, {"site": "O3", "mean": -1.86, "tensor": [[-1.61, 0.08, -0.22], [0.03, -1.47, 0.35], [-0.29, 0.27, -2.51]]}, {"site": "O4", "mean": -1.76, "tensor": [[-2.44, -0.07, 0.28], [-0.01, -1.37, 0.03], [0.26, 0.16, -1.48]]}, {"site": "O5", "mean": -1.82, "tensor": [[-2.39, 0.03, 1.0], [0.01, -1.44, 0.01], [0.47, -0.03, -1.63]]}, {"site": "O6", "mean": -1.91, "tensor": [[-1.81, -0.01, -0.63], [-0.11, -2.74, -0.35], [-0.45, 0.18, -1.17]]}, {"site": "O7", "mean": -1.94, "tensor": [[-1.88, -0.6, -0.27], [-0.69, -2.46, -0.7], [0.02, -0.14, -1.49]]}], "infrared_active_frequencies_cm-1": [-66, -66, 50, 53, 70, 80, 94, 98, 103, 106, 121, 122, 131, 133, 134, 137, 138, 144, 145, 156, 162, 166, 181, 189, 189, 193, 194, 205, 208, 220, 221, 232, 242, 260, 270, 292, 299, 310, 321, 398, 399, 419, 432, 449, 449, 460, 468, 516, 529, 538, 550, 556, 582, 617, 621, 645, 647, 678, 678, 754, 770, 936, 940, 974, 999, 1039, 1042, 1081, 1081], "permittivity_that_each_adds": null, "other_optical_frequencies_cm-1": [47, 61, 72, 73, 95, 101, 103, 107, 108, 112, 117, 128, 131, 132, 137, 139, 157, 161, 162, 169, 176, 184, 195, 195, 199, 203, 204, 219, 230, 249, 256, 262, 287, 287, 310, 327, 402, 402, 417, 438, 450, 453, 473, 474, 513, 515, 545, 551, 554, 583, 618, 621, 646, 647, 693, 693, 748, 749, 935, 944, 974, 1027, 1042, 1052, 1081, 1098], "highest_polar_longitudinal_frequency_cm-1": 1127}, "ground_state": {"method": "r²SCAN", "program": "dft", "energy_above_hull_meV_per_atom": 0, "magnetic_order": "none"}, "notes_on_the_results": {"notes": ["The static permittivity is too unsure to count as a result. A vibration at Γ is imaginary, at 66i cm⁻¹, so in r²SCAN the crystal would distort, unless zero-point motion or heat holds it. The ions' response holds only at a minimum. Moving the atoms along the vibration at 66i cm⁻¹ would lower the space group to P2_1. From the electrons and the real vibrations alone, the static permittivity would be 12.4 along b, and from 8.42 to 8.83 in the plane of a and c, with a mean of 9.88. That leaves out a polar vibration that came out imaginary or at zero, so a real crystal's value may be far higher for a field along that vibration's dipole.", "The lowest optical vibration's kinetic energy is 56% Zn and 34% O, and the highest one's 57% O and 43% P.", "By site, the lowest vibration's kinetic energy is 55% Zn1 and 23% O5.", "The structure's symmetry forbids piezoelectricity."]}, "run_times": {"this_property": ["r²SCAN DFPT Γ-point phonons, permittivity and Born charges with their ground state (46 atoms, 16 k-points, further k-points of its own for the field's response): 7.8 min on 16 vCPUs (Intel Xeon)."]}}